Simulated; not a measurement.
{"material": "amorphous Zr₃₇La₃₆Hf₂₇ oxynitride with 30% N", "nominal_atomic_percent": {"Hf": 10.45, "La": 13.94, "N": 18.38, "O": 42.9, "Zr": 14.33}, "how_its_cells_were_made": "The learned potential PET-MAD-S 1.6 cooled 6 melts of about 99 atoms (starting temperature 4300 to 4500 K) at 95 to 99 K/ps, with its pressure corrected to DFT's, to 45% of their starting temperature, and then to 300 K in a few ps. VASP, in r²SCAN+rVV10 without spin, then relaxed each glass's atoms and volume at 0 K. Springs kept the hot anions from pairing. So fast a quench leaves more disorder than a real glass has, and the composition may really crystallise or unmix.", "cell": "Number 4 of 6. One cell's values scatter about the glass's.", "atoms_in_the_cell": {"Hf": 10, "La": 14, "N": 18, "O": 42, "Zr": 14}, "structure": {"method": "A learned potential's quench, last relaxed in r²SCAN+rVV10 by our DFT code.", "cubic_cell_side_angstrom": 11.375, "positions_angstrom": {"Hf": [[8.95, 3.1, 6.51], [7.96, 0.15, 5.82], [6.3, 1.26, 8.03], [1.56, 9.06, 1.74], [8.34, 4.17, 9.65], [3.59, 4.72, 3.72], [1.15, 11.17, 9.99], [5.35, 3.22, 5.82], [10.05, 8.49, 6.94], [1.99, 9.63, 7.22]], "La": [[2.61, 5.01, 11.32], [0.41, 3.98, 4.51], [7.73, 7.65, 11.11], [11.13, 10.83, 4.22], [10.56, 5.65, 1.13], [0.29, 7.66, 9.93], [7.75, 1.05, 11.04], [9.05, 2.08, 3.07], [4.53, 10.62, 11.24], [2.47, 1.84, 7.35], [2.78, 5.31, 7.32], [3.35, 10.64, 4.21], [6.29, 4.71, 1.5], [1.81, 1.66, 1.79]], "N": [[8.3, 0.25, 8.24], [7.21, 2.2, 6.29], [6.79, 2.81, 9.3], [5.46, 9.35, 3.76], [2.63, 8.29, 3.39], [8.23, 10.04, 10.99], [4.4, 5.92, 2.28], [6.43, 10.51, 6.78], [7.2, 0.47, 3.9], [9.9, 1.3, 6.01], [3.43, 3.53, 8.68], [6.33, 7.82, 7.58], [1.54, 10.85, 2.65], [5.38, 3.5, 3.75], [5.62, 4.86, 7.0], [3.8, 8.83, 6.56], [10.6, 0.56, 10.91], [9.88, 2.89, 8.57]], "O": [[5.6, 8.91, 9.87], [11.33, 8.64, 2.93], [8.65, 4.97, 7.64], [2.2, 3.88, 2.7], [9.33, 3.88, 4.71], [0.0, 10.12, 8.24], [2.64, 10.99, 8.57], [9.29, 11.15, 2.21], [9.93, 7.93, 0.34], [2.33, 8.28, 8.79], [8.48, 8.65, 3.2], [0.71, 1.5, 8.94], [11.17, 6.93, 7.67], [2.51, 0.52, 11.2], [1.18, 5.35, 9.32], [0.64, 4.05, 6.82], [9.15, 7.1, 5.86], [6.23, 8.5, 1.32], [6.96, 5.44, 10.4], [6.81, 6.8, 4.82], [1.16, 6.78, 0.64], [3.89, 1.03, 2.79], [5.99, 0.06, 9.61], [2.12, 5.8, 4.84], [3.29, 3.58, 5.61], [7.16, 2.51, 1.66], [9.94, 5.56, 10.06], [8.89, 8.53, 8.57], [3.44, 8.82, 0.85], [11.32, 1.96, 3.31], [9.14, 3.21, 11.28], [8.34, 5.92, 2.04], [0.56, 8.72, 5.81], [0.69, 3.56, 0.34], [4.15, 6.15, 9.31], [0.65, 9.62, 11.25], [6.14, 0.07, 1.32], [4.7, 1.52, 6.8], [10.85, 6.06, 3.59], [4.68, 3.99, 11.34], [1.76, 11.21, 5.87], [9.36, 10.0, 5.78]], "Zr": [[10.91, 2.51, 10.44], [10.93, 5.02, 8.23], [9.95, 10.09, 0.59], [1.01, 7.46, 4.27], [8.68, 6.87, 3.85], [4.42, 7.97, 8.6], [4.5, 7.94, 2.37], [5.79, 1.59, 2.86], [5.17, 4.23, 9.35], [10.23, 0.68, 7.95], [7.16, 6.19, 6.73], [5.7, 8.84, 5.81], [7.23, 9.76, 8.67], [7.09, 10.0, 2.58]]}}, "density": {"method": "The volume that VASP's r²SCAN+rVV10 gave after the learned potential's quench.", "known_error": "It was 4% from the measured density (root mean square) in 45 oxide glasses and dense films.", "g_per_cm3": 6.69}, "thermal_conductivity": {"method": "Calculated by the harmonic theory of Allen and Feldman, in r²SCAN+rVV10 without spin, by our plane-wave PAW DFT code. That relaxed the cell's atoms again at its volume, to 0.003 eV/Å, and found its force constants by perturbation theory, at 500 eV and Γ. They were interpolated to 4×4×4 wavevectors, with the long-ranged forces of the Born charges. A mode's diffusivity sums its couplings to the others by the heat flux, and we gave that sum's delta function a Gaussian's standard deviation of 1 meV, which is four spacings of the lower half of the modes. The modes have Bose–Einstein statistics, and the structure is frozen at every temperature. Anharmonicity, the long free paths of sound waves, any electrons' heat and a film's interfaces are left out.", "known_error": "It usually reads low, and it failed its check on films. For about 55 bulk oxide glasses at room temperature, it gave a median 0.8 of the measured value, and 0.65 to 1.1 for eight in ten. About a quarter of those were measured as diffusivities, which we multiplied by our own heat capacities. For 19 oxide and nitride films the median was 0.8 too, but that range was 0.5 to 1.6, and it predicted the changes between one laboratory's films no better than assuming none. In–Zn and In–Ga–Zn oxides read 0.45 to 0.75, and no oxide of Hf or Zr could be checked. Other temperatures are nearly unchecked, and the cold values can be much lower still, as Si₃N₄'s was at 100 K.", "cautions": ["Some of these results are doubtful; see the notes after them."], "at_300_k_w_per_m_k": 0.744, "along_x_y_and_z_at_300_k_w_per_m_k": [0.76, 0.746, 0.726], "by_temperature_w_per_m_k": {"100 K": 0.403, "150 K": 0.536, "200 K": 0.631, "250 K": 0.698, "300 K": 0.744, "400 K": 0.801, "500 K": 0.832, "600 K": 0.85}, "notes_on_the_results": {"cautions": ["In this cell, some interpolated modes away from Γ are imaginary, and are left out."]}}, "dielectric_response": {"method": "Perturbation theory in r²SCAN+rVV10 by our DFT code, on a shifted 2×2×2 mesh, with the ions' part from the harmonic modes at Γ. One soft mode can dominate that part in a cell.", "known_error": "These weren't themselves checked against measurements. In 356 oxide cells both constants were a median 2% above those of a method in VASP, whose static constant erred by about 25% against measured oxides. That one was 1.6 to 1.8 times too high for five of nine films with much La or Zr, and only 0.4 to 0.6 of the four highest measured constants, those of Nb₂O₅, SrTa₂O₆, LaLuO₃ and a bismuth borate.", "electronic_dielectric_constant": 5.15, "static_dielectric_constant": 25.9, "mean_born_charges_e": {"Hf": 4.54, "La": 4.25, "N": -3.15, "O": -2.68, "Zr": 4.6}}, "run_times": ["r²SCAN+rVV10 relaxation, perturbation theory with a field and Allen–Feldman sums in our DFT code (98 atoms): 754 s on 16 vCPUs (AMD EPYC)."]}